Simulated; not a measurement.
{"formula": "La2NH3", "space_group": "C2/m", "property": "refractive index and optical absorption", "method": {"name": "r²SCAN by independent particles, moved to HSE06's gap, without excitons, local fields, phonons or spin–orbit coupling", "program": "dft", "known_error": "In our tests on 54 crystals with direct gaps over 1.2 eV, it missed the refractive index measured below the gap by 3% on average, while Abbe numbers were about a quarter too high, and absorption near the edge was often only half the measured."}, "notes": ["r²SCAN misplaces the f levels of La, so the transitions from or to them are unreliable.", "The onsets share the error of HSE06's gap. In our tests on 150 semiconductors to which it gave 1 to 4 eV, HSE06 missed the measured gap by 0.3 eV on average, and was up to about 1 eV too narrow in ionic ones.", "Coordinates of k are in the reciprocal axes of the conventional cell.", "The remaining notes are on the crystal's structure and ground state.", "The gap in r²SCAN is typically 20 to 30% too narrow, by our tests."], "caution": "The crystal's structure or ground state is in some doubt; see the notes after the results.", "structure": {"cell": {"a": 13.685, "b": 4.052, "c": 7.13, "beta": 99.89}, "sites": [["La", "4i", 0.1095, 0, 0.3878], ["La", "4i", 0.3775, 0, 0.1405], ["N", "4i", 0.0665, 0, 0.6967], ["H", "4i", 0.1954, 0, 0.0868], ["H", "4i", 0.3128, 0, 0.4558], ["H", "4i", 0.4343, 0, 0.8212]], "relaxed_in": "r²SCAN", "starting_structure": "a guess, made by putting other elements into another crystal's structure, and relaxing or resizing it with learned potentials"}, "values": {"refractive_index_at_long_wavelengths": 2.34, "electronic_permittivity": 5.49, "refractive_index_at_589_nm": 2.54, "refractive_index_at_589_nm_by_polarisation": {"at 25° from a": 2.52, "along b": 2.54, "at 35° from c": 2.56}, "birefringence_at_long_wavelengths": 0.036, "birefringence_at_589_nm": 0.043, "abbe_number": null, "onset_of_direct_absorption_at_1_per_μm_eV": 2.68, "onset_above_band_gap_eV": 0.27, "onset_of_direct_absorption_at_10_per_μm_eV": 2.91, "direct_absorption_at_589_nm_per_μm": 0, "efficiency_of_an_ideal_solar_cell_0.5_μm_thick_by_direct_absorption_percent": 8.0}, "ground_state": {"method": "r²SCAN", "program": "dft", "energy_above_hull_meV_per_atom": 0, "magnetic_order": "none"}, "notes_on_the_results": {"notes": ["Every transition is moved up by 0.51 eV, which makes the least direct gap 2.66 eV, as in HSE06. The band gap in HSE06 is 2.40 eV, and without phonons nothing is absorbed between the two.", "The transition across r²SCAN's least direct gap, at a point near k = (0.54, 0, −0.11), is weak: its Kane energy 2|p|²/m is 0.69 eV, as a mean over polarisations. The first transition at that point whose mean Kane energy is 1 eV or more lies 1.64 eV higher.", "Some polarisation reaches 1 per μm at 2.66 eV, and at 2.81 eV all of them do, a spread of 0.15 eV. The first polarisation lies at 40° from a and the last along b, 90° apart.", "Up to 10 eV, the mean ε₂, smoothed by 0.1 eV, has peaks of 6.4 at 5.0 eV and 5.2 at 8.7 eV.", "The mean index rises by 0.2418 from 656 to 486 nm, for an Abbe number of 6.4, which doesn't count, since the crystal absorbs at or near those wavelengths.", "Sunlight (AM1.5G) offers 7.5 mA/cm² above the band gap of 2.40 eV, of which a film 500 nm thick on a mirror, with no reflection at its front, absorbs 4.2 by direct transitions. With only the radiative loss of a perfect absorber with that gap, a film's efficiency would be 8.0%.", "The remaining notes are on the crystal's structure and ground state.", "Learned potentials relaxed some other structures of this formula and put them higher, and DFT didn't calculate them, so one may still be lower."]}, "run_times": {"this_property": ["HSE06 single point with band energies (12 atoms, 64 k-points, bands at 9 k-points): 17 s on 16 vCPUs (Intel Xeon).", "r²SCAN single point with independent-particle optics (12 atoms, 80 k-points, 119 bands, k·p interpolation between the k-points): 36 s on 4 vCPUs (AMD EPYC).", "r²SCAN single point with independent-particle optics (12 atoms, 80 k-points, 1 k-point for the optics, 67 empty bands): 31 s on 4 vCPUs (Intel Xeon).", "Together these used 9.0 vCPU-minutes."]}}